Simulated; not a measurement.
{"property": "capture of carriers at a defect's level", "host": "α-quartz SiO₂", "formula": "SiO2", "space_group": "P3_221", "defect": "Mg on a site of Si next to P on a site of Si", "symbol": "Mg_Si–P_Si", "level": "(+1/0)", "series": ["Capture at the levels of Mg_Si–P_Si in α-quartz SiO₂", "Capture at the (+1/0) level of Mg_Si in α-quartz SiO₂, alone and with a neighbouring defect", "Capture at the (+1/0) level of P_Si in α-quartz SiO₂, alone and with a neighbouring defect"], "method": "Every value is calculated by DFT, and not measured, in our plane-wave PAW DFT code. Each is under its method's name: the screened hybrid HSE06; DD-r²SCAN, which is r²SCAN with a share of 1/ε∞ = 0.417 of unscreened exact exchange; the middle-range hybrid HISS; or plain r²SCAN, whose gap is too narrow. The cell has 144 sites, on r²SCAN's lattice, with one mean-value k-point and smooth cutoffs centred on 510 eV (HSE06 and HISS) and 540 eV (DD-r²SCAN and r²SCAN). Each charge's start came from a search of many sites, shapes and spins in r²SCAN and HSE06, on an earlier build. HSE06 relaxed those starts. To find two states that a downhill path joins, one charge's structure is then given the other charge and relaxed. Each method relaxed both states at those spins, and followed each along the line through the minima, with closed shells kept unpolarised. Lower electronic states were searched for at both minima's structures, and not at the other points. The points take a looser SCF tolerance than the default, which moved a test's energy by under 0.2 meV. Where the carrier leaves its orbital on the defect, the difference of the two curves is extended as a straight line. Levels have Kumagai and Oba's correction (Phys. Rev. B 89, 195205), and count from that method's own band edges. The ions beyond the cell are added, as a second vibration that a point charge displaces, to the relaxation energies, Huang–Rhys factors, light, barriers and cross-sections. Cross-sections follow Alkauskas, Yan and Van de Walle (Phys. Rev. B 90, 075202), on each method's anharmonic curves. All take HSE06's electron–phonon coupling with the bands within 26 meV of the edge, uncorrected for the cell's charge, and a point charge's Sommerfeld factor at HSE06's harmonic mean mass. That analysis is by our own code. There is no spin–orbit coupling, dispersion term, vibrational entropy or narrowing of the gap by vibrations.", "lab_check": {"result": "This kind missed most of the marks that were set before it was compared with measurements. Only its levels passed. The figures are HSE06's, mostly for Si, Ge and GaN, and no gate oxide or silicon nitride was checked.", "levels": "Passed in HSE06 and DD-r²SCAN, and missed in the other two. 55 of 57 were found, and missed by 0.13 eV on average (10% of the gap), and by up to 0.67. DD-r²SCAN's missed by 0.13, HISS's by 0.18 and r²SCAN's by 0.28. Differences within a host missed by 0.14 eV, which is 90% of their mean size, though those over 0.2 eV had the right sign in 93% of pairs. The only three in oxides (Ga₂O₃ and ZnO) were all about 0.4 eV too shallow (34 to 71% of their depth). HSE06's gaps of GaN and AlN are 8% too narrow, and the other hybrids' 5 to 16% too wide. Oxides' gaps may be further off.", "relaxation_energies": "Missed. 20 were too large by 0.17 eV on average (53% of the measured mean), as an offset and not a factor, and the other hybrids' were larger still. In GaN about 0.07 eV of that comes from how the measured ones are defined. Changes within a host were good to 28%, and those over 0.1 eV had the right sign in 96% of pairs. Ten phonon energies were 37% too low, largely as they leave out the ions beyond the cell.", "light": "Missed. All 16 energies were too low, by 0.45 eV on average (17%; DD-r²SCAN's missed by 12% and HISS's by 11%) and by up to 1.3 in ZnO, though changes over 0.2 eV within a host all had the right sign. Ten widths in GaN were within 11% on average, but their order was unreliable.", "cross_sections": "Missed badly. 30 of 44 got a value. The 16 that release under three times their relaxation energy were off by a median factor of 10, and by up to 10⁵. The other 14 were off by a median factor of about 6,000, and by up to 10¹⁰ or more, nearly all too low, as were all 7 at attractive centres.", "barriers": "Missed. The cross-sections' own had a value for only 11, which missed by 0.02 eV on average, or as much as their size. Of the 16 classical barriers on the curves, 8 were under 0.1 eV, and the rest were 0.12 to 2.3 eV. So a high barrier or a small cross-section here doesn't show that the real capture is slow."}, "known_error": "A random sample, of 69 levels of 25 defects, was repeated in HSE06 in a cell about twice as large, at one k-point. In gaps over 2 eV the levels moved by 0.3% of the gap on average, the relaxation energies by 1.5% of their mean and the barriers by 5% of theirs. In narrower gaps those were 1.3%, 7% and 27%, the last mostly in a few cases. Cross-sections typically moved under twofold, but at worst by over 10⁵ (in Ge). By the later, fuller set of those repeats, about one in nine distances between the minima, and one in seven Huang–Rhys factors, moved by 10% or more. Searching 26 crossings in all coordinates changed their barriers by about 20% of their mean, and lowered 5 by over 0.1 eV. In a small cell, VASP's HSE06 repeated 172 sums of the two relaxation energies to 0.3% of their mean in the wider gaps, and to 0.5% in the narrower. In one more it ended in another electronic state, and was 55% higher. A barrier that rests on an extended curve is rough. Searching 61 defects again, with three times the random moves, found a lower state at 7 of their 183 stable charges (4%).", "definitions": "Q is the mass-weighted distance along the straight line from the higher charge's minimum (x = 0) to the lower's (x = 1). A charge's relaxation energy is its energy at the other's structure above its own minimum. Its phonon energy is from the cell's curvature along Q about that minimum, and its Huang–Rhys factor counts the phonons in its relaxation. A barrier on the curves is the least classical energy at which the two states meet, with the carrier at its band's edge. Tunnelling or a crossing off the line can make a real activation energy far lower, and a repulsive centre's field adds to it. Marcus's is (released − λ)²/4λ, for the mean relaxation energy λ, where the two are within twofold. A capture is inverted if it releases more than the final charge's relaxation energy. Light's energies are vertical ones, between the level and that band's edge. They're given where they lie in the gap and both charges keep the carrier on the defect, and don't show that it glows. A width is at half height, for a Gaussian. It takes one vibration along the line for all those in the cell, and so is narrower than they would give wherever soft and stiff ones both take part. A cross-section is for direct capture by many phonons alone, into one final structure, and is the coefficient over √(3kT/m), with the density-of-states mass. It leaves out capture through excited or hydrogen-like states, other vibrations, Auger capture and light, so a real one can be far larger. The carrier is taken to be in its band, though many oxides trap holes by themselves. A host's atom between the sites, with an empty site beside it, has sometimes just swung aside by about 1 Å, with its bonds whole. A small v is a vacancy.", "notes_with_values_in_HSE06_unless_they_name_another_method": ["Some of these results are doubtful; see the notes after them."], "band_gap_eV": {"HSE06": 7.82, "DD-r²SCAN": 10.58, "HISS": 8.97, "r²SCAN": 6.61}, "level_above_valence_band_eV": {"HSE06": 1.31, "DD-r²SCAN": 2.57, "HISS": 1.9, "r²SCAN": -0.03}, "distance_between_the_minima_u½Å": {"HSE06": 12.03, "DD-r²SCAN": 12.33, "HISS": 12.38, "r²SCAN": 12.1}, "longest_move_of_an_atom_Å": {"HSE06": 1.28, "DD-r²SCAN": 1.23, "HISS": 1.29, "r²SCAN": 1.2}, "part_of_each_relaxation_energy_from_ions_beyond_the_cell_eV": 0.33, "states": [{"charge": 1, "net_spin_μB": 0, "structure_in_HSE06": "One Mg lies between the sites, with 4 O at 1.84 to 2.23 Å. One P lies on a 4-fold site of Si, with 4 O at 1.47 to 1.55 Å. A 4-fold site of Si is empty, 1.31 Å from the Mg and 3.29 Å from the P. Those two atoms are 3.30 Å apart. Of the host's other atoms, these have drawn together: O–O from 2.65 to 1.46 Å.", "relaxation_is_a_rough_one_from_an_extended_curve_in": "r²SCAN", "relaxation_energy_eV": {"HSE06": 2.35, "DD-r²SCAN": 3.68, "HISS": 3.42, "r²SCAN": 0.56}, "phonon_energy_meV": {"HSE06": 53, "DD-r²SCAN": 54, "HISS": 57, "r²SCAN": 49}, "Huang_Rhys_factor": {"HSE06": 41.0, "DD-r²SCAN": 64.0, "HISS": 57.0, "r²SCAN": 7.2}}, {"charge": 0, "net_spin_μB": 1, "structure_in_HSE06": "One Mg lies on a 4-fold site of Si, with 4 O at 1.83 to 2.01 Å. One P lies on a 4-fold site of Si, with 4 O at 1.47 to 1.55 Å. Those two atoms are 3.12 Å apart.", "relaxation_energy_eV": {"HSE06": 5.45, "DD-r²SCAN": 6.22, "HISS": 6.07, "r²SCAN": 5.34}, "phonon_energy_meV": {"HSE06": 23, "DD-r²SCAN": 24, "HISS": 24, "r²SCAN": 24}, "Huang_Rhys_factor": {"HSE06": 230.0, "DD-r²SCAN": 250.0, "HISS": 240.0, "r²SCAN": 210.0}}], "electron_capture": {"reaction": "Mg_Si–P_Si(+1) + e⁻ → Mg_Si–P_Si(0)", "centre": "attractive", "energy_released_eV": {"HSE06": 6.51, "DD-r²SCAN": 8.02, "HISS": 7.07, "r²SCAN": 6.63}, "barrier_rests_on_an_extended_curve_in": "HSE06, DD-r²SCAN, HISS and r²SCAN", "barrier_on_the_curves_eV": {"HSE06": 0.09, "DD-r²SCAN": "0.2 to 0.4, by where the extension begins", "HISS": 0.08, "r²SCAN": "0.1 to 0.2, by where the extension begins"}, "Marcus's_barrier_eV": {"DD-r²SCAN": 0.47, "HISS": 0.29}, "emitted_light_eV": {"HSE06": 1.06, "DD-r²SCAN": 1.79, "HISS": 1.0, "r²SCAN": 1.29}, "its_width_at_0_K_eV": {"DD-r²SCAN": 1.06, "r²SCAN": 0.99}, "doubts_on_the_cross_section": "In HSE06 and HISS the curves cross close to the minimum at which the coupling was taken, where a coupling that is linear in the move vanishes, so the cross-section may be off tenfold or more, mostly by being too small. An attractive centre often captures much faster through its hydrogen-like states.", "direct_multiphonon_cross_section_at_300_K_cm²": {"HSE06": 6e-15, "HISS": 6.7e-15}, "its_range_among_the_hybrids_in_decades": 0.0, "in_HSE06": {"coupling_eV_per_u½Å": 0.12, "coupling_taken_at": "Mg_Si–P_Si(+1)", "Sommerfeld_factor_at_300_K": 25.0, "coefficient_at_300_K_cm³_per_s": 9.9e-08, "cross_section_cm²": {"150 K": 7.5e-15, "450 K": 6.1e-15}, "its_activation_energy_near_300_K_eV": 0.0}}, "hole_capture": {"reaction": "Mg_Si–P_Si(0) + h⁺ → Mg_Si–P_Si(+1)", "centre": "neutral", "energy_released_eV": {"HSE06": 1.31, "DD-r²SCAN": 2.57, "HISS": 1.9, "r²SCAN": -0.03}, "barrier_rests_on_an_extended_curve_in": "r²SCAN", "barrier_on_the_curves_eV": {"r²SCAN": "0.3 to 0.8, by where the extension begins"}, "Marcus's_barrier_eV": {"DD-r²SCAN": 0.29, "HISS": 0.43}, "absorbed_light_that_frees_the_carrier_eV": {"HSE06": 6.76, "DD-r²SCAN": 8.79, "HISS": 7.97, "r²SCAN": 5.31}, "direct_multiphonon_cross_section_at_300_K_cm²": {"HSE06": 1.6e-24, "DD-r²SCAN": 2.3e-24, "HISS": "under 1e-24"}, "in_HSE06": {"coupling_eV_per_u½Å": 0.0095, "coupling_taken_at": "Mg_Si–P_Si(+1)", "Sommerfeld_factor_at_300_K": 1.0, "coefficient_at_300_K_cm³_per_s": 9.4e-18, "cross_section_cm²": {"150 K": "under 1e-24", "450 K": 3.6e-21}}}, "agreement_between_methods": {"the_level_lies": {"in the gap's lower half": "HSE06, DD-r²SCAN and HISS", "outside the gap": "r²SCAN"}, "the_lower_barrier_on_the_curves_is": {"the electron's": "HSE06 and HISS"}, "the_electron's_capture_is": {"inverted": "HSE06, DD-r²SCAN, HISS and r²SCAN"}, "the_hole's_capture_is": {"not inverted": "HSE06, DD-r²SCAN, HISS and r²SCAN"}, "range_of_λ_among_the_hybrids_as_percent_of_its_mean": 23}, "atoms_in_HSE06": {"orbital_that_takes_the_carrier": "By Löwdin's projections at x = 0.5 and one k-point, which can make like atoms differ, it has 38% on O1 (mostly p), 33% on O6 (mostly p) and 8% on O7 (mostly p), and 3% on the half of the atoms that is furthest from the defect.", "bonds_and_near_distances_that_change_most_Å_from_+1_to_0": ["O1–O6 1.460 → 3.158", "O8–Mg1 2.232 → 3.563", "O1–Mg1 2.509 → 1.834", "Si1–O1 1.706 → 1.555", "Si3–O8 1.690 → 1.621", "Si2–O6 1.730 → 1.666"], "columns": "atom | place at x = 0, in Å from the defect's middle | move to x = 1, in Å | moments at x = 0 and 1, in μB | Bader charges likewise", "nearest_atoms": ["Mg1 | 0.49 -0.03 1.17 | -0.05 -0.99 -0.81 | 0.00 0.01 | 1.77 1.76", "P1 | -1.01 1.10 -1.55 | 0.04 -0.01 0.09 | 0.00 0.00 | 3.94 3.93", "O1 | 1.14 -2.08 -0.13 | -0.52 -0.09 -0.94 | 0.00 0.03 | -0.78 -1.64", "O2 | -0.12 0.58 -0.50 | 0.04 0.10 0.12 | 0.00 0.00 | -1.60 -1.59", "O3 | -0.18 1.74 -2.67 | -0.02 -0.10 -0.01 | 0.00 0.00 | -1.64 -1.64", "O4 | -1.89 0.04 -2.24 | 0.04 -0.08 0.19 | 0.00 0.00 | -1.63 -1.64", "O5 | -1.98 2.15 -0.96 | 0.04 0.03 0.01 | 0.00 0.00 | -1.64 -1.63", "O6 | 2.07 -1.20 0.57 | 0.18 0.63 0.55 | 0.00 0.80 | -0.92 -0.95", "O7 | -0.43 -1.38 2.02 | -0.01 -0.18 -0.14 | 0.00 0.03 | -1.65 -1.64", "O8 | -0.15 1.48 2.69 | 0.10 0.05 0.11 | 0.00 0.00 | -1.69 -1.68", "Si1 | 1.79 -3.22 -1.22 | -0.24 -0.12 -0.28 | 0.00 0.00 | 3.33 3.33", "Si2 | 3.00 -1.58 1.97 | 0.12 0.25 0.34 | 0.00 0.03 | 3.32 3.33", "Si3 | -1.06 0.93 4.01 | 0.08 0.00 -0.02 | 0.00 0.00 | 3.34 3.35"]}, "curves_in_HSE06": {"columns": "x | Q in u½Å | the cell's energy in eV above its own minimum, of Mg_Si–P_Si(+1) | of Mg_Si–P_Si(0). Brackets mark a point that the curve leaves out, as one charge's electrons are changing their state there or before it, and a dash one that wasn't obtained.", "points": ["-0.20 | -2.40 | 2.652 | –", "-0.16 | -1.88 | 1.442 | –", "-0.11 | -1.32 | 0.628 | –", "-0.07 | -0.88 | 0.254 | (6.451)", "0.00 | 0.00 | 0.000 | 5.117", "0.10 | 1.20 | 0.298 | 3.249", "0.20 | 2.41 | 0.920 | 2.122", "0.30 | 3.61 | 1.572 | 1.525", "0.40 | 4.81 | 2.048 | 1.205", "0.50 | 6.01 | 2.280 | 0.985", "0.60 | 7.22 | 2.293 | 0.765", "0.70 | 8.42 | 2.171 | 0.524", "0.80 | 9.62 | 2.022 | 0.284", "0.90 | 10.82 | 1.947 | 0.087", "1.00 | 12.03 | 2.018 | 0.000", "1.13 | 13.64 | (2.397) | 0.198", "1.23 | 14.81 | (2.876) | 0.601", "1.35 | 16.27 | (3.692) | 1.386", "1.49 | 17.89 | (4.849) | 2.581"]}, "host_crystal": {"primitive_cell_Å": ["4.9192 0.0000 0.0000", "-2.4596 4.2602 0.0000", "0.0000 0.0000 5.4160"], "supercell_matrix": [[-2, 1, 0], [-2, -3, 0], [2, 1, 2]], "nearest_image_Å": 13, "means_over_directions_in_r²SCAN": {"optical_permittivity": 2.4, "static_permittivity": 4.5, "mean_longitudinal_optical_phonon_meV": 124}, "masses_of_one_band_and_valley_in_HSE06": {"electron": {"density_of_states": 0.49, "harmonic_mean": 0.49}, "hole": {"density_of_states": 4.2, "harmonic_mean": 3.0}}}, "notes_on_the_results": {"notes_with_values_in_HSE06_unless_they_name_another_method": ["In Mg_Si–P_Si(+1), Mg has left its site.", "In r²SCAN the search's lowest Mg_Si–P_Si(+1) had a net spin of 2 μB, but that method's values here are at HSE06's spin.", "At the other charge's structure Mg_Si–P_Si(+1) has a lower electronic state than the one whose values are given: by 1.27 eV in HSE06 (net spin 2 μB), 2.55 eV in DD-r²SCAN (net spin 0 μB) and 1.97 eV in HISS (net spin 0 μB).", "This Mg_Si–P_Si(0) lies 0.02 eV above the lowest that was found at that charge. The level between the two charges' lowest states is at 1.29 eV from the valence band's edge.", "In HSE06, HISS and r²SCAN a curve has a hump between the minima, so the straight line is a poor path, and its barriers, phonon energies and cross-sections may be far off.", "In DD-r²SCAN an atom moves by over 0.6 Å, so one straight vibration describes the change only roughly.", "In r²SCAN the level lies outside the gap, so one of the two charges would give up its carrier to a band.", "A level that involves a strongly relaxed state can depend on the cell. "]}, "run_times": ["HSE06 relaxation and search for lower electronic states in our DFT code, 3 runs (144 atoms): 21 to 41 s each on one H100.", "HSE06 in our DFT code: both charges' relaxations, the points of both curves, and the searches for lower electronic states (144 atoms): 187 s on one H100.", "HSE06 relaxation of the perfect supercell, and band edges in the primitive cell, in our DFT code (144 atoms): 15 s on one H200.", "HSE06 electron–phonon couplings with the band edges in our DFT code (144 atoms): 61 s on one H100.", "DD-r²SCAN in our DFT code: both charges' relaxations, the points of both curves, and the searches for lower electronic states (144 atoms): 315 s on one H100.", "DD-r²SCAN relaxation of the perfect supercell, and band edges in the primitive cell, in our DFT code (144 atoms): 14 s on one H200.", "HISS in our DFT code: both charges' relaxations, the points of both curves, and the searches for lower electronic states (144 atoms): 268 s on one H100.", "HISS relaxation of the perfect supercell, and band edges in the primitive cell, in our DFT code (144 atoms): 24 s on one H200.", "r²SCAN in our DFT code: both charges' relaxations, the points of both curves, and the searches for lower electronic states (144 atoms): 796 s on 32 vCPUs (Intel Xeon 6975P-C).", "r²SCAN relaxation of the perfect supercell, and band edges in the primitive cell, in our DFT code (144 atoms): 10 s on 32 vCPUs (AMD EPYC)."]}